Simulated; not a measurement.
{"formula": "ZnSc4N3", "space_group": "P6_3/mmc", "property": "magnetic moments under pressure", "method": {"name": "r²SCAN, from cells of slightly less and more volume with the shape and atoms relaxed, at 0 K", "program": "dft", "known_error": "In our tests of r²SCAN on three strongly magnetic metals, the net moment's fall with pressure was within 12% of the measured one in two of them, but three times too small in YFe₂, and in 29 crystals whose d ln m/d ln V was 1 or more, another meta-GGA found no magnetic order in half, and typically differed by a factor of two in the rest."}, "caution": "Some of these results are doubtful; see the notes after them.", "values": {"log_moment_slope_with_log_volume": null, "hydrostatic_bulk_modulus_GPa": 135}, "structure": {"cell": {"a": 3.19, "c": 24.659}, "sites": [["Zn", "2c", "1/3", "2/3", 0.25], ["Sc", "4e", 0, 0, 0.1547], ["Sc", "4f", "1/3", "2/3", 0.0514], ["N", "2a", 0, 0, 0], ["N", "4f", "1/3", "2/3", 0.6071]], "relaxed_in": "r²SCAN", "starting_structure": "a calculated one from the Open Quantum Materials Database"}, "ground_state": {"method": "r²SCAN", "program": "dft", "energy_above_hull_meV_per_atom": 68, "magnetic_order": "ferromagnetic", "kind_of_order_is_decided_in_this_method": false}, "notes_on_the_results": {"notes": ["With 2% less and more volume (steps of 0.02 in ln V), and the shape and atoms relaxed, in the same magnetic order, the pressure changes by +2.82 and −2.58 GPa, which is a bulk modulus of 135 GPa. Each 1% of volume changes a by 0.29% and c by 0.42%.", "The moments are too weak for a slope, at 0.037 μB per atom. From the squeezed cell to the stretched one, the integral of the spin density's size is 0.043, 0.037 and 0.036 μB per atom.", "Its elastic constants didn't settle whether the structure is mechanically stable, and these results are for it with its symmetry kept.", "The remaining notes are on the crystal's structure and ground state.", "DFT often gives a metal weak moments that the real one lacks, so this one's may not be real."]}, "run_times": {"this_property": ["r²SCAN relaxation in a fixed cell, 5 runs (16 atoms, 512 k-points, spin-polarised): from 32 s (2 steps) to 63 s (5 steps) on 16 vCPUs (AMD EPYC), summing to 4.3 min."]}}